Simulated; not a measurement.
{"series": "Lone atoms going under PtSi(011)", "what_changes": "the guest", "about": "These values are gathered from the members' own records, and the series may have further members that aren't given here. A pair of members is compared in the methods that have both. The methods disagree on it if two put it in opposite orders, each by more than any stated margin, and it's otherwise too close to tell if one is within that margin. Signs are counted likewise. A percentage is null where the mean size is within the margin. Agreement between methods doesn't show that they're right.", "quantities": [{"quantity": "the shallow state's energy over that on the face, in eV", "methods_and_checks": ["Plane-wave PAW DFT in VASP 6.6.1, with its usual datasets at 450 eV. rev-vdW-DF2 made the structures, from the proposals of the learned potential PET-MAD. RPBE, BEEF-vdW and r²SCAN+rVV10 are single points on those, with all lengths scaled to each one's own lattice. The face is an ideal one, in a small cell with no other defect, and energies are electronic unless they say otherwise. The shallow zone is the first 2 to 3 Å under the face, and the deep one the next as many. The values are for one atom going under, while any others stay on the face. Our check against measurements, mostly quoted ones, had only lone atoms in pure metals, with no halogen and only two on a lattice site. It added the interstitials' zero-point energies. For the deepest H's energy against the enthalpy of solution in the bulk, in 14 cases (H), rev-vdW-DF2 was off by a mean 0.11 eV (24% of their mean size), and by 21% in the changes between them, which met our mark. The first figure is 42% in RPBE, 52% in BEEF-vdW and 23% in r²SCAN+rVV10. For the face's state against the deepest, beside the enthalpy of segregation, in 15 cases (C, S, Si and H), rev-vdW-DF2 was off by a mean 0.29 eV (23% of their mean size), and by 56% in the changes between them, which missed our mark. The first figure is 25% in RPBE, 25% in BEEF-vdW and 30% in r²SCAN+rVV10. Those on a lattice site were off by 0.70 eV (50%) and 0.75 eV (79%), against measurements that we had marked beforehand as weak. For the barriers against measured ones, most of which are of diffusion in the bulk and were set beside the inner hop's, in 15 cases (C, H, N and O), rev-vdW-DF2 was off by a mean 0.24 eV (18% of their mean size), and by 34% in the changes between them, which missed our mark. The first figure is 17% in RPBE, 19% in BEEF-vdW and 19% in r²SCAN+rVV10."], "members": [{"member": "H", "note": "The state on the face may be a magnet, as its test with spin gave no usable energy. The shallow state has one of the film's atoms 1.4 Å off its site, so its energy includes that rearrangement. The top before the deep state isn't on PET-MAD's lowest route, which gave none in DFT, so it may be too high. The path has a hump, at which no saddle was found.", "rev-vdW-DF2": 1.54, "RPBE": 1.55, "BEEF-vdW": 1.65, "r²SCAN+rVV10": 1.62}, {"member": "B", "note": "The state on the face isn't the lowest that was found. A structure with one of the film's atoms moved by over 1.5 Å lies 0.13 eV lower, in rev-vdW-DF2 on the structures' mesh, and such structures weren't sought for themselves. The shallow state has one of the film's atoms 1.3 Å off its site, so its energy includes that rearrangement. The deep state has one of the film's atoms 1.4 Å off its site, so its energy includes that rearrangement. The top before the shallow state may be too high, as another route couldn't be settled in DFT. Its proposed saddle didn't converge. The top before the shallow state has a minimum on its outer side that lies 0.13 eV under that side's state, so the barrier from there is that much higher.", "rev-vdW-DF2": 0.48, "RPBE": 0.52, "BEEF-vdW": 0.42, "r²SCAN+rVV10": 0.73}, {"member": "C", "note": "The shallow state has one of the film's atoms 1.4 Å off its site, so its energy includes that rearrangement.", "rev-vdW-DF2": 0.69, "RPBE": 0.73, "BEEF-vdW": 0.74, "r²SCAN+rVV10": 0.87}, {"member": "N", "note": "The state on the face isn't the lowest that was found. A structure with one of the film's atoms moved by over 1.5 Å lies 0.77 eV lower, in rev-vdW-DF2 on the structures' mesh, and such structures weren't sought for themselves. The shallow state has a whole plane of the film shifted sideways by 0.3 Å, so its energy may depend on the slab's size.", "rev-vdW-DF2": -0.18, "RPBE": -0.17, "BEEF-vdW": -0.26, "r²SCAN+rVV10": -0.27}, {"member": "O", "note": "The state on the face isn't the lowest that was found. A structure with one of the film's atoms moved by over 1.5 Å lies 0.20 eV lower, in rev-vdW-DF2 on the structures' mesh, and such structures weren't sought for themselves. The shallow state isn't the lowest that was found. A structure with one of the film's atoms moved by over 1.5 Å lies 0.16 eV lower, in rev-vdW-DF2 on the structures' mesh, and such structures weren't sought for themselves.", "rev-vdW-DF2": 1.47, "RPBE": 1.78, "BEEF-vdW": 1.62, "r²SCAN+rVV10": 1.55}, {"member": "F", "rev-vdW-DF2": 3.22, "RPBE": 3.34, "BEEF-vdW": 3.21, "r²SCAN+rVV10": 3.29}, {"member": "P", "note": "The shallow state isn't the lowest that was found. A structure with one of the film's atoms moved by over 1.5 Å lies 1.19 eV lower, in rev-vdW-DF2 on the structures' mesh, and such structures weren't sought for themselves. The deep state isn't the lowest that was found. A structure with one of the film's atoms moved by over 1.5 Å lies 0.51 eV lower, in rev-vdW-DF2 on the structures' mesh, and such structures weren't sought for themselves.", "rev-vdW-DF2": 2.5, "RPBE": 2.52, "BEEF-vdW": 2.51, "r²SCAN+rVV10": 2.76}, {"member": "S", "note": "The shallow state has one of the film's atoms 1.2 Å off its site, so its energy includes that rearrangement. The shallow state isn't the lowest that was found. A structure with one of the film's atoms moved by over 1.5 Å lies 0.85 eV lower, in rev-vdW-DF2 on the structures' mesh, and such structures weren't sought for themselves. The deep state isn't the lowest that was found. A structure with one of the film's atoms moved by over 1.5 Å lies 0.18 eV lower, in rev-vdW-DF2 on the structures' mesh, and such structures weren't sought for themselves.", "rev-vdW-DF2": 3.84, "RPBE": 3.97, "BEEF-vdW": 3.94, "r²SCAN+rVV10": 4.34}], "agreement": {"margin": 0.05, "all methods": {"on_each_member's_sign": {"agree": 8, "disagree": 0}, "on_each_pair's_order": {"agree": 27, "disagree": 1}}, "RPBE against rev-vdW-DF2": {"on_each_member's_sign": {"agree": 8, "disagree": 0}, "on_each_pair's_order": {"agree": 27, "disagree": 1}, "mean_difference": 0.085, "mean_absolute_difference_as_percent_of_the_mean_size": 4.9, "mean_absolute_difference_in_changes_between_members_as_percent_of_their_mean_size": 6.3}, "BEEF-vdW against rev-vdW-DF2": {"on_each_member's_sign": {"agree": 8, "disagree": 0}, "on_each_pair's_order": {"agree": 27, "disagree": 0, "too_close_to_tell": 1}, "mean_difference": 0.0337, "mean_absolute_difference_as_percent_of_the_mean_size": 4.1, "mean_absolute_difference_in_changes_between_members_as_percent_of_their_mean_size": 6.0}, "r²SCAN+rVV10 against rev-vdW-DF2": {"on_each_member's_sign": {"agree": 8, "disagree": 0}, "on_each_pair's_order": {"agree": 28, "disagree": 0}, "mean_difference": 0.166, "mean_absolute_difference_as_percent_of_the_mean_size": 10.8, "mean_absolute_difference_in_changes_between_members_as_percent_of_their_mean_size": 12.0}}}, {"quantity": "the deep state's energy over that on the face, in eV", "methods_and_checks": ["Plane-wave PAW DFT in VASP 6.6.1, with its usual datasets at 450 eV. rev-vdW-DF2 made the structures, from the proposals of the learned potential PET-MAD. RPBE, BEEF-vdW and r²SCAN+rVV10 are single points on those, with all lengths scaled to each one's own lattice. The face is an ideal one, in a small cell with no other defect, and energies are electronic unless they say otherwise. The shallow zone is the first 2 to 3 Å under the face, and the deep one the next as many. The values are for one atom going under, while any others stay on the face. Our check against measurements, mostly quoted ones, had only lone atoms in pure metals, with no halogen and only two on a lattice site. It added the interstitials' zero-point energies. For the deepest H's energy against the enthalpy of solution in the bulk, in 14 cases (H), rev-vdW-DF2 was off by a mean 0.11 eV (24% of their mean size), and by 21% in the changes between them, which met our mark. The first figure is 42% in RPBE, 52% in BEEF-vdW and 23% in r²SCAN+rVV10. For the face's state against the deepest, beside the enthalpy of segregation, in 15 cases (C, S, Si and H), rev-vdW-DF2 was off by a mean 0.29 eV (23% of their mean size), and by 56% in the changes between them, which missed our mark. The first figure is 25% in RPBE, 25% in BEEF-vdW and 30% in r²SCAN+rVV10. Those on a lattice site were off by 0.70 eV (50%) and 0.75 eV (79%), against measurements that we had marked beforehand as weak. For the barriers against measured ones, most of which are of diffusion in the bulk and were set beside the inner hop's, in 15 cases (C, H, N and O), rev-vdW-DF2 was off by a mean 0.24 eV (18% of their mean size), and by 34% in the changes between them, which missed our mark. The first figure is 17% in RPBE, 19% in BEEF-vdW and 19% in r²SCAN+rVV10."], "members": [{"member": "H", "note": "The state on the face may be a magnet, as its test with spin gave no usable energy. The shallow state has one of the film's atoms 1.4 Å off its site, so its energy includes that rearrangement. The top before the deep state isn't on PET-MAD's lowest route, which gave none in DFT, so it may be too high. The path has a hump, at which no saddle was found.", "rev-vdW-DF2": 2.02, "RPBE": 2.02, "BEEF-vdW": 2.15, "r²SCAN+rVV10": 2.23}, {"member": "B", "note": "The state on the face isn't the lowest that was found. A structure with one of the film's atoms moved by over 1.5 Å lies 0.13 eV lower, in rev-vdW-DF2 on the structures' mesh, and such structures weren't sought for themselves. The shallow state has one of the film's atoms 1.3 Å off its site, so its energy includes that rearrangement. The deep state has one of the film's atoms 1.4 Å off its site, so its energy includes that rearrangement. The top before the shallow state may be too high, as another route couldn't be settled in DFT. Its proposed saddle didn't converge. The top before the shallow state has a minimum on its outer side that lies 0.13 eV under that side's state, so the barrier from there is that much higher.", "rev-vdW-DF2": 0.79, "RPBE": 0.82, "BEEF-vdW": 0.72, "r²SCAN+rVV10": 1.0}, {"member": "C", "note": "The shallow state has one of the film's atoms 1.4 Å off its site, so its energy includes that rearrangement.", "rev-vdW-DF2": 0.88, "RPBE": 0.99, "BEEF-vdW": 0.87, "r²SCAN+rVV10": 1.11}, {"member": "N", "note": "The state on the face isn't the lowest that was found. A structure with one of the film's atoms moved by over 1.5 Å lies 0.77 eV lower, in rev-vdW-DF2 on the structures' mesh, and such structures weren't sought for themselves. The shallow state has a whole plane of the film shifted sideways by 0.3 Å, so its energy may depend on the slab's size.", "rev-vdW-DF2": 0.17, "RPBE": 0.28, "BEEF-vdW": 0.2, "r²SCAN+rVV10": 0.18}, {"member": "O", "note": "The state on the face isn't the lowest that was found. A structure with one of the film's atoms moved by over 1.5 Å lies 0.20 eV lower, in rev-vdW-DF2 on the structures' mesh, and such structures weren't sought for themselves. The shallow state isn't the lowest that was found. A structure with one of the film's atoms moved by over 1.5 Å lies 0.16 eV lower, in rev-vdW-DF2 on the structures' mesh, and such structures weren't sought for themselves.", "rev-vdW-DF2": 2.01, "RPBE": 2.34, "BEEF-vdW": 2.18, "r²SCAN+rVV10": 2.15}, {"member": "F", "rev-vdW-DF2": 3.92, "RPBE": 4.02, "BEEF-vdW": 3.88, "r²SCAN+rVV10": 4.08}, {"member": "P", "note": "The shallow state isn't the lowest that was found. A structure with one of the film's atoms moved by over 1.5 Å lies 1.19 eV lower, in rev-vdW-DF2 on the structures' mesh, and such structures weren't sought for themselves. The deep state isn't the lowest that was found. A structure with one of the film's atoms moved by over 1.5 Å lies 0.51 eV lower, in rev-vdW-DF2 on the structures' mesh, and such structures weren't sought for themselves.", "rev-vdW-DF2": 3.15, "RPBE": 3.15, "BEEF-vdW": 3.17, "r²SCAN+rVV10": 3.55}, {"member": "S", "note": "The shallow state has one of the film's atoms 1.2 Å off its site, so its energy includes that rearrangement. The shallow state isn't the lowest that was found. A structure with one of the film's atoms moved by over 1.5 Å lies 0.85 eV lower, in rev-vdW-DF2 on the structures' mesh, and such structures weren't sought for themselves. The deep state isn't the lowest that was found. A structure with one of the film's atoms moved by over 1.5 Å lies 0.18 eV lower, in rev-vdW-DF2 on the structures' mesh, and such structures weren't sought for themselves.", "rev-vdW-DF2": 4.33, "RPBE": 4.34, "BEEF-vdW": 4.37, "r²SCAN+rVV10": 4.76}, {"member": "Cl", "note": "The deep state isn't the lowest that was found. A structure with one of the film's atoms moved by over 1.5 Å lies 0.72 eV lower, in rev-vdW-DF2 on the structures' mesh, and such structures weren't sought for themselves. The top before the deep state is mainly a motion of other atoms than the one that goes in, so its prefactors are rough.", "rev-vdW-DF2": 6.57, "RPBE": 6.68, "BEEF-vdW": 6.62, "r²SCAN+rVV10": 7.14}], "agreement": {"margin": 0.05, "all methods": {"on_each_member's_sign": {"agree": 9, "disagree": 0}, "on_each_pair's_order": {"agree": 35, "disagree": 1}}, "RPBE against rev-vdW-DF2": {"on_each_member's_sign": {"agree": 9, "disagree": 0}, "on_each_pair's_order": {"agree": 35, "disagree": 0, "too_close_to_tell": 1}, "mean_difference": 0.0889, "mean_absolute_difference_as_percent_of_the_mean_size": 3.4, "mean_absolute_difference_in_changes_between_members_as_percent_of_their_mean_size": 4.4}, "BEEF-vdW against rev-vdW-DF2": {"on_each_member's_sign": {"agree": 9, "disagree": 0}, "on_each_pair's_order": {"agree": 35, "disagree": 0, "too_close_to_tell": 1}, "mean_difference": 0.0356, "mean_absolute_difference_as_percent_of_the_mean_size": 2.3, "mean_absolute_difference_in_changes_between_members_as_percent_of_their_mean_size": 3.7}, "r²SCAN+rVV10 against rev-vdW-DF2": {"on_each_member's_sign": {"agree": 9, "disagree": 0}, "on_each_pair's_order": {"agree": 35, "disagree": 0, "too_close_to_tell": 1}, "mean_difference": 0.262, "mean_absolute_difference_as_percent_of_the_mean_size": 9.9, "mean_absolute_difference_in_changes_between_members_as_percent_of_their_mean_size": 8.3}}}, {"quantity": "the barrier from the face to the shallow state, in eV", "methods_and_checks": ["Plane-wave PAW DFT in VASP 6.6.1, with its usual datasets at 450 eV. rev-vdW-DF2 made the structures, from the proposals of the learned potential PET-MAD. RPBE, BEEF-vdW and r²SCAN+rVV10 are single points on those, with all lengths scaled to each one's own lattice. The face is an ideal one, in a small cell with no other defect, and energies are electronic unless they say otherwise. The shallow zone is the first 2 to 3 Å under the face, and the deep one the next as many. The values are for one atom going under, while any others stay on the face. Our check against measurements, mostly quoted ones, had only lone atoms in pure metals, with no halogen and only two on a lattice site. It added the interstitials' zero-point energies. For the deepest H's energy against the enthalpy of solution in the bulk, in 14 cases (H), rev-vdW-DF2 was off by a mean 0.11 eV (24% of their mean size), and by 21% in the changes between them, which met our mark. The first figure is 42% in RPBE, 52% in BEEF-vdW and 23% in r²SCAN+rVV10. For the face's state against the deepest, beside the enthalpy of segregation, in 15 cases (C, S, Si and H), rev-vdW-DF2 was off by a mean 0.29 eV (23% of their mean size), and by 56% in the changes between them, which missed our mark. The first figure is 25% in RPBE, 25% in BEEF-vdW and 30% in r²SCAN+rVV10. Those on a lattice site were off by 0.70 eV (50%) and 0.75 eV (79%), against measurements that we had marked beforehand as weak. For the barriers against measured ones, most of which are of diffusion in the bulk and were set beside the inner hop's, in 15 cases (C, H, N and O), rev-vdW-DF2 was off by a mean 0.24 eV (18% of their mean size), and by 34% in the changes between them, which missed our mark. The first figure is 17% in RPBE, 19% in BEEF-vdW and 19% in r²SCAN+rVV10."], "members": [{"member": "H", "note": "The state on the face may be a magnet, as its test with spin gave no usable energy. The shallow state has one of the film's atoms 1.4 Å off its site, so its energy includes that rearrangement. The top before the deep state isn't on PET-MAD's lowest route, which gave none in DFT, so it may be too high. The path has a hump, at which no saddle was found.", "rev-vdW-DF2": 1.97, "RPBE": 2.02, "BEEF-vdW": 2.15, "r²SCAN+rVV10": 2.21}, {"member": "C", "note": "The shallow state has one of the film's atoms 1.4 Å off its site, so its energy includes that rearrangement.", "rev-vdW-DF2": 1.28, "RPBE": 1.29, "BEEF-vdW": 1.31, "r²SCAN+rVV10": 1.44}, {"member": "O", "note": "The state on the face isn't the lowest that was found. A structure with one of the film's atoms moved by over 1.5 Å lies 0.20 eV lower, in rev-vdW-DF2 on the structures' mesh, and such structures weren't sought for themselves. The shallow state isn't the lowest that was found. A structure with one of the film's atoms moved by over 1.5 Å lies 0.16 eV lower, in rev-vdW-DF2 on the structures' mesh, and such structures weren't sought for themselves.", "rev-vdW-DF2": 2.61, "RPBE": 2.77, "BEEF-vdW": 2.7, "r²SCAN+rVV10": 2.75}, {"member": "F", "rev-vdW-DF2": 4.32, "RPBE": 4.55, "BEEF-vdW": 4.39, "r²SCAN+rVV10": 4.67}, {"member": "P", "note": "The shallow state isn't the lowest that was found. A structure with one of the film's atoms moved by over 1.5 Å lies 1.19 eV lower, in rev-vdW-DF2 on the structures' mesh, and such structures weren't sought for themselves. The deep state isn't the lowest that was found. A structure with one of the film's atoms moved by over 1.5 Å lies 0.51 eV lower, in rev-vdW-DF2 on the structures' mesh, and such structures weren't sought for themselves.", "rev-vdW-DF2": 2.72, "RPBE": 2.81, "BEEF-vdW": 2.73, "r²SCAN+rVV10": 3.13}, {"member": "S", "note": "The shallow state has one of the film's atoms 1.2 Å off its site, so its energy includes that rearrangement. The shallow state isn't the lowest that was found. A structure with one of the film's atoms moved by over 1.5 Å lies 0.85 eV lower, in rev-vdW-DF2 on the structures' mesh, and such structures weren't sought for themselves. The deep state isn't the lowest that was found. A structure with one of the film's atoms moved by over 1.5 Å lies 0.18 eV lower, in rev-vdW-DF2 on the structures' mesh, and such structures weren't sought for themselves.", "rev-vdW-DF2": 3.9, "RPBE": 4.05, "BEEF-vdW": 3.99, "r²SCAN+rVV10": 4.42}], "agreement": {"margin": 0.05, "all methods": {"on_each_member's_sign": {"agree": 6, "disagree": 0}, "on_each_pair's_order": {"agree": 14, "disagree": 0, "too_close_to_tell": 1}}, "RPBE against rev-vdW-DF2": {"on_each_member's_sign": {"agree": 6, "disagree": 0}, "on_each_pair's_order": {"agree": 14, "disagree": 0, "too_close_to_tell": 1}, "mean_difference": 0.115, "mean_absolute_difference_as_percent_of_the_mean_size": 4.1, "mean_absolute_difference_in_changes_between_members_as_percent_of_their_mean_size": 7.1}, "BEEF-vdW against rev-vdW-DF2": {"on_each_member's_sign": {"agree": 6, "disagree": 0}, "on_each_pair's_order": {"agree": 14, "disagree": 0, "too_close_to_tell": 1}, "mean_difference": 0.0783, "mean_absolute_difference_as_percent_of_the_mean_size": 2.8, "mean_absolute_difference_in_changes_between_members_as_percent_of_their_mean_size": 5.0}, "r²SCAN+rVV10 against rev-vdW-DF2": {"on_each_member's_sign": {"agree": 6, "disagree": 0}, "on_each_pair's_order": {"agree": 15, "disagree": 0}, "mean_difference": 0.303, "mean_absolute_difference_as_percent_of_the_mean_size": 10.8, "mean_absolute_difference_in_changes_between_members_as_percent_of_their_mean_size": 13.1}}}, {"quantity": "the barrier from the shallow state to the deep state, in eV", "methods_and_checks": ["Plane-wave PAW DFT in VASP 6.6.1, with its usual datasets at 450 eV. rev-vdW-DF2 made the structures, from the proposals of the learned potential PET-MAD. RPBE, BEEF-vdW and r²SCAN+rVV10 are single points on those, with all lengths scaled to each one's own lattice. The face is an ideal one, in a small cell with no other defect, and energies are electronic unless they say otherwise. The shallow zone is the first 2 to 3 Å under the face, and the deep one the next as many. The values are for one atom going under, while any others stay on the face. Our check against measurements, mostly quoted ones, had only lone atoms in pure metals, with no halogen and only two on a lattice site. It added the interstitials' zero-point energies. For the deepest H's energy against the enthalpy of solution in the bulk, in 14 cases (H), rev-vdW-DF2 was off by a mean 0.11 eV (24% of their mean size), and by 21% in the changes between them, which met our mark. The first figure is 42% in RPBE, 52% in BEEF-vdW and 23% in r²SCAN+rVV10. For the face's state against the deepest, beside the enthalpy of segregation, in 15 cases (C, S, Si and H), rev-vdW-DF2 was off by a mean 0.29 eV (23% of their mean size), and by 56% in the changes between them, which missed our mark. The first figure is 25% in RPBE, 25% in BEEF-vdW and 30% in r²SCAN+rVV10. Those on a lattice site were off by 0.70 eV (50%) and 0.75 eV (79%), against measurements that we had marked beforehand as weak. For the barriers against measured ones, most of which are of diffusion in the bulk and were set beside the inner hop's, in 15 cases (C, H, N and O), rev-vdW-DF2 was off by a mean 0.24 eV (18% of their mean size), and by 34% in the changes between them, which missed our mark. The first figure is 17% in RPBE, 19% in BEEF-vdW and 19% in r²SCAN+rVV10."], "members": [{"member": "H", "note": "The state on the face may be a magnet, as its test with spin gave no usable energy. The shallow state has one of the film's atoms 1.4 Å off its site, so its energy includes that rearrangement. The top before the deep state isn't on PET-MAD's lowest route, which gave none in DFT, so it may be too high. The path has a hump, at which no saddle was found.", "rev-vdW-DF2": 0.75, "RPBE": 0.76, "BEEF-vdW": 0.76, "r²SCAN+rVV10": 0.91}, {"member": "B", "note": "The state on the face isn't the lowest that was found. A structure with one of the film's atoms moved by over 1.5 Å lies 0.13 eV lower, in rev-vdW-DF2 on the structures' mesh, and such structures weren't sought for themselves. The shallow state has one of the film's atoms 1.3 Å off its site, so its energy includes that rearrangement. The deep state has one of the film's atoms 1.4 Å off its site, so its energy includes that rearrangement. The top before the shallow state may be too high, as another route couldn't be settled in DFT. Its proposed saddle didn't converge. The top before the shallow state has a minimum on its outer side that lies 0.13 eV under that side's state, so the barrier from there is that much higher.", "rev-vdW-DF2": 1.3, "RPBE": 1.25, "BEEF-vdW": 1.35, "r²SCAN+rVV10": 1.41}, {"member": "C", "note": "The shallow state has one of the film's atoms 1.4 Å off its site, so its energy includes that rearrangement.", "rev-vdW-DF2": 0.93, "RPBE": 0.89, "BEEF-vdW": 0.81, "r²SCAN+rVV10": 0.99}, {"member": "N", "note": "The state on the face isn't the lowest that was found. A structure with one of the film's atoms moved by over 1.5 Å lies 0.77 eV lower, in rev-vdW-DF2 on the structures' mesh, and such structures weren't sought for themselves. The shallow state has a whole plane of the film shifted sideways by 0.3 Å, so its energy may depend on the slab's size.", "rev-vdW-DF2": 1.25, "RPBE": 1.34, "BEEF-vdW": 1.33, "r²SCAN+rVV10": 1.46}, {"member": "O", "note": "The state on the face isn't the lowest that was found. A structure with one of the film's atoms moved by over 1.5 Å lies 0.20 eV lower, in rev-vdW-DF2 on the structures' mesh, and such structures weren't sought for themselves. The shallow state isn't the lowest that was found. A structure with one of the film's atoms moved by over 1.5 Å lies 0.16 eV lower, in rev-vdW-DF2 on the structures' mesh, and such structures weren't sought for themselves.", "rev-vdW-DF2": 1.2, "RPBE": 1.33, "BEEF-vdW": 1.34, "r²SCAN+rVV10": 1.42}, {"member": "F", "rev-vdW-DF2": 1.81, "RPBE": 1.86, "BEEF-vdW": 1.82, "r²SCAN+rVV10": 2.08}], "agreement": {"margin": 0.05, "all methods": {"on_each_member's_sign": {"agree": 6, "disagree": 0}, "on_each_pair's_order": {"agree": 11, "disagree": 1, "too_close_to_tell": 3}}, "RPBE against rev-vdW-DF2": {"on_each_member's_sign": {"agree": 6, "disagree": 0}, "on_each_pair's_order": {"agree": 12, "disagree": 1, "too_close_to_tell": 2}, "mean_difference": 0.0317, "mean_absolute_difference_as_percent_of_the_mean_size": 5.1, "mean_absolute_difference_in_changes_between_members_as_percent_of_their_mean_size": 20.6}, "BEEF-vdW against rev-vdW-DF2": {"on_each_member's_sign": {"agree": 6, "disagree": 0}, "on_each_pair's_order": {"agree": 11, "disagree": 0, "too_close_to_tell": 4}, "mean_difference": 0.0283, "mean_absolute_difference_as_percent_of_the_mean_size": 5.7, "mean_absolute_difference_in_changes_between_members_as_percent_of_their_mean_size": 24.0}, "r²SCAN+rVV10 against rev-vdW-DF2": {"on_each_member's_sign": {"agree": 6, "disagree": 0}, "on_each_pair's_order": {"agree": 12, "disagree": 0, "too_close_to_tell": 3}, "mean_difference": 0.172, "mean_absolute_difference_as_percent_of_the_mean_size": 14.2, "mean_absolute_difference_in_changes_between_members_as_percent_of_their_mean_size": 22.1}}}]}